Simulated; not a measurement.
{"formula": "Zn4SeS3", "space_group": "R3m", "property": "Raman spectrum", "method": {"name": "harmonic modes at Γ, from force constants, Born charges and Raman tensors by perturbation theory in r²SCAN, with Placzek's formula for a powder's areas at 532 nm and 300 K, off resonance", "program": "The DFT code, with our own scripts for the modes, their symmetries and their areas", "known_error": "In our tests on 40 insulators, half of 110 measured Raman lines were met within 1.4%, and nine in ten within 7%; the line of largest area was the one that is measured strongest in 8 of 10 crystals (whose spectra we took from memory), and no efficiency was set against a measured one."}, "notes": ["Strongest means of largest area. Widths aren't calculated, and a narrow line may stand taller.", "Only a few kinds of bond are examined in naming a mode's motion, so it may also stretch others.", "Polar modes are given at their transverse frequencies, with only the Raman area that is scattered within about 15 cm⁻¹ of those. Their longitudinal and oblique waves scatter at other frequencies, and are left out of the lines, the total and the shares.", "The remaining notes are on the crystal's structure and ground state.", "The gap in r²SCAN is typically 20 to 30% too narrow, by our tests."], "caution": "Some of these results are doubtful; see the notes after them.", "values": {"lines_allowed_by_symmetry": 14, "strongest_line_cm-1": 265, "strongest_line_percent_of_area": 29, "strongest_line_efficiency_1e-9_per_cm_per_sr": 18, "total_efficiency_1e-9_per_cm_per_sr": 61, "lines": [{"frequency_cm-1": 50, "symmetry": "E", "area_percent_of_strongest": null, "kinetic_energy_and_motion": "Zn 59%, Se 30%"}, {"frequency_cm-1": 56, "symmetry": "E", "area_percent_of_strongest": "<1", "kinetic_energy_and_motion": "Zn 72%, S 27%"}, {"frequency_cm-1": 69, "symmetry": "E", "area_percent_of_strongest": 3, "kinetic_energy_and_motion": "Zn 74%, S 23%"}, {"frequency_cm-1": 129, "symmetry": "A1", "area_percent_of_strongest": 4, "kinetic_energy_and_motion": "Zn 63%, Se 26%"}, {"frequency_cm-1": 139, "symmetry": "A1", "area_percent_of_strongest": 83, "kinetic_energy_and_motion": "Zn 79%, S 21%"}, {"frequency_cm-1": 193, "symmetry": "A1", "area_percent_of_strongest": 54, "kinetic_energy_and_motion": "Zn 96%"}, {"frequency_cm-1": 223, "symmetry": "E", "area_percent_of_strongest": 11, "kinetic_energy_and_motion": "Zn 52%, Se 48%; stretches Zn–Se"}, {"frequency_cm-1": 227, "symmetry": "A1", "area_percent_of_strongest": 11, "kinetic_energy_and_motion": "Se 49%, Zn 46%; stretches Zn–Se"}, {"frequency_cm-1": 265, "symmetry": "E", "area_percent_of_strongest": 100, "kinetic_energy_and_motion": "S 69%, Zn 31%; stretches Zn–S"}, {"frequency_cm-1": 271, "symmetry": "E", "area_percent_of_strongest": 4, "kinetic_energy_and_motion": "S 73%, Zn 27%; stretches Zn–S"}, {"frequency_cm-1": 277, "symmetry": "E", "area_percent_of_strongest": 11, "kinetic_energy_and_motion": "S 75%, Zn 25%; stretches Zn–S"}, {"frequency_cm-1": 290, "symmetry": "A1", "area_percent_of_strongest": 33, "kinetic_energy_and_motion": "S 69%, Zn 25%; stretches Zn–S"}, {"frequency_cm-1": 334, "symmetry": "A1", "area_percent_of_strongest": 5, "kinetic_energy_and_motion": "S 87%; stretches Zn–S"}, {"frequency_cm-1": 337, "symmetry": "A1", "area_percent_of_strongest": 22, "kinetic_energy_and_motion": "S 81%, Zn 19%; stretches Zn–S"}], "optical_modes_by_where_symmetry_allows_them": {"Raman and infrared": "7A1 + 7E"}, "mean_electronic_permittivity": 5.67}, "structure": {"cell": {"a": 3.859, "c": 37.837}, "sites": [["Zn", "3a", 0, 0, 0], ["Zn", "3a", 0, 0, 0.2445], ["Zn", "3a", 0, 0, 0.4963], ["Zn", "3a", 0, 0, 0.748], ["Se", "3a", 0, 0, 0.3092], ["S", "3a", 0, 0, 0.0615], ["S", "3a", 0, 0, 0.558], ["S", "3a", 0, 0, 0.8097]], "relaxed_in": "r²SCAN", "starting_structure": "a calculated one from the Alexandria database"}, "ground_state": {"method": "r²SCAN", "program": "dft", "energy_above_hull_meV_per_atom": 10, "magnetic_order": "none"}, "notes_on_the_results": {"notes": ["Its lines under 50 cm⁻¹ aren't counted among the strongest, in the shares or in the efficiencies. They lie close to the laser's own line, and their areas go nearly as the inverse square of an unsure frequency. As calculated, and in percent of the strongest line above 50 cm⁻¹, the area is 10 at 50 cm⁻¹.", "The line at 139 cm⁻¹ is 83% as strong as the strongest, so a small error could make them change places.", "For the three strongest lines above 50 cm⁻¹, the sites with at least 15% of the kinetic energy are: S3 (35%), S1 (21%) and Zn3 (15%) in the E line at 265 cm⁻¹; Zn3 (24%), Zn1 (22%), Zn2 (17%) and Zn4 (16%) in the A1 line at 139 cm⁻¹; Zn4 (27%), Zn1 (26%), Zn3 (22%) and Zn2 (21%) in the A1 line at 193 cm⁻¹. An element's sites are numbered in the structure's order.", "With a least direct gap of only 2.14 eV in r²SCAN, the Raman strengths are rough, and in our test a gap of 1.2 eV gave ZnO the wrong strongest line. They grow fast as a gap narrows, so any error in the gap shows in them, and a laser of 2.33 eV that is near the real gap, or above it, gives other strengths, by resonance.", "A separate calculation of its harmonic spectrum, by frozen waves, found no imaginary mode at its own wavevectors."]}, "run_times": {"this_property": ["r²SCAN DFPT Γ-point phonons, permittivity and Born charges with their ground state (8 atoms, 98 k-points, 392-point k-mesh for the density and further k-points of its own for the field's response): 34 s on 16 vCPUs (AMD EPYC).", "r²SCAN DFPT Raman tensors and χ⁽²⁾ with their ground state (8 atoms, 6×6×6 k-mesh, 12×12×12 k-mesh for the density and further k-points of its own for the field's response): 3.0 min on 16 vCPUs (AMD EPYC).", "Together these used 56 vCPU-minutes."]}}